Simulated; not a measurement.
{"formula": "Sc3C4", "space_group": "P4/mnc", "property": "orbital make-up of the electronic states", "method": {"name": "r²SCAN, with Löwdin's projections of the states", "program": "our DFT code", "known_error": "In our tests on 61 crystals, our DFT code and VASP agreed within 0.05 eV on a centre and 1 point on a share nine times in ten, but another choice of orbitals often changes a share by 10 to 60% of itself, and typically moves a centre by 0.1 eV, or by 0.3 for an early metal's d and 0.7 for a metal's p."}, "notes": ["Our DFT code projects the states on free atoms' orbitals, made orthogonal by Löwdin's method, and our own script averages over energy, so counts and shares are approximate.", "A shell's centre is the mean energy of the middle 80% of its filled states, over all its element's atoms, and its marks are the means around their 10% and 90% points. Its count includes its share of the bonds, so a formally empty shell has one too.", "Energies are from the Fermi level, and states are counted down to −17 eV. A shell may have gaps between its marks, so its centre is a mean and needn't be a level. Weight in a distant band can pull a mark far out, and the centre too.", "Densities of states are of both spins, and are converged to about 5%, except beside narrow peaks and in dips. Those at the Fermi level are averaged over about 0.1 eV, so beside a steep edge they take in its tail.", "The rest of the states lies in shells that aren't named, such as most elements' outer s, or in no orbital, as between the atoms. Most metals' empty p shells aren't projected on, so their neighbours' counts and shares take in part of that weight.", "The d shell of Sc is wide enough to take in part of the neighbours' states, so its weight in the filled states and at the Fermi level can be too high."], "values": {"filled_shells": {"Sc 3d": {"electrons_per_atom": 1.7, "centre_eV": -2.75, "lower_mark_eV": -7.8, "upper_mark_eV": -0.7}, "C 2p": {"electrons_per_atom": 3.3, "centre_eV": -3.87, "lower_mark_eV": -9.0, "upper_mark_eV": -1.3}}, "states_at_the_fermi_level_per_eV_per_atom": 0.19, "mean_states_per_eV_per_atom_in_ranges_from_the_fermi_level": {"−1.5 to 0 eV": 0.35, "−0.3 to 0 eV": 0.25, "0 to 0.3 eV": 0.11, "0 to 1.5 eV": 0.24}, "shares_at_the_fermi_level_percent": {"Sc 3d": 65, "C 2p": 31, "the rest": 4}, "states_at_the_fermi_level_per_eV_per_atom_of_its_element": {"Sc 3d": 0.28, "C 2p": 0.1}}, "structure": {"cell": {"a": 7.502, "c": 15.034}, "sites": [["Sc", "2a", 0, 0, 0], ["Sc", "4e", 0, 0, 0.3123], ["Sc", "8h", 0.1985, 0.4032, 0], ["Sc", "16i", 0.1, 0.7127, 0.1434], ["C", "4e", 0, 0, 0.1569], ["C", "4e", 0, 0, 0.4574], ["C", "8g", 0.3502, 0.8502, 0.25], ["C", "8h", 0.1063, 0.6966, 0], ["C", "16i", 0.0975, 0.3071, 0.3322]], "relaxed_in": "r²SCAN", "starting_structure": "a calculated one from the Materials Project"}, "ground_state": {"method": "r²SCAN", "program": "our DFT code", "energy_above_hull_meV_per_atom": 0, "magnetic_order": "none"}, "notes_on_the_results": {"notes": ["Within 1.5 eV of the Fermi level the density of states, per eV and atom and averaged over about 0.1 eV, is highest (0.97) at −1.40 eV. It stays above half of that from −2.43 to −1.18 eV. Within 1.5 eV of the Fermi level it is lowest (0.065) at +0.25 eV."]}, "run_times": {"this_property": ["Our DFT code, r²SCAN single point with density of states (70 atoms, 75 k-points, 405-point k-mesh for the density of states): 3.6 min on 16 vCPUs (AMD EPYC)."]}}